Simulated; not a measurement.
{"formula": "NbSbO4", "space_group": "Pna2_1", "property": "point defect", "of": {"defect": "Sn on Sb's site"}, "method": {"name": "HSE06 supercell at one k-point, with the atoms held where r²SCAN left them after a search in PBEsol, and corrected for its size", "program": "VASP 6.6.1, with our DFT code for the band gap and the permittivities, and pydefect 0.10.1 for the correction"}, "notes": ["Charges from +1 to −1 were calculated, in a supercell of 96 atoms whose images lie 11.1 Å apart. There, at one mean-value k-point, away from Γ, VASP relaxed nine defect structures with PBEsol, and then, with r²SCAN, the best at each charge that the defect held. A relaxation stops, often at its first step in the second functional, once it is predicted to gain under 4 meV more in the first or 8 meV in the second, and that gain is counted. One that runs out of steps may have up to 50 meV left. The size correction (after Kumagai and Oba) uses a static permittivity of 28 to 127 by axis.", "Only the nearest neighbours are listed, so longer bonds may be left out.", "In such a compound of Nb, HSE06's gap may be too wide as well as too narrow, and the levels' depths err with it.", "The remaining notes are on the crystal's structure and ground state.", "The gap in r²SCAN is typically 20 to 30% too narrow, by our tests."], "values": {"host_band_gap_eV": 3.73, "stable_charges": [1, -1], "transition_levels": [{"charges": "+1/-1", "above_valence_band_eV": 1.48, "below_conduction_band_eV": 2.25}]}, "structure": {"cell": {"a": 5.567, "b": 4.93, "c": 11.915}, "sites": [["Nb", "4a", 0.1066, 0.014, 0], ["Sb", "4a", 0.0405, 0.4521, 0.253], ["O", "4a", 0.0768, 0.7025, 0.4361], ["O", "4a", 0.138, 0.2188, 0.5373], ["O", "4a", 0.1474, 0.8343, 0.8359], ["O", "4a", 0.1729, 0.1667, 0.1462]], "relaxed_in": "r²SCAN", "starting_structure": "a measured one from the Crystallography Open Database"}, "ground_state": {"method": "r²SCAN", "program": "our DFT code", "energy_above_hull_meV_per_atom": 0, "magnetic_order": "none"}, "notes_on_the_results": {"notes": ["VASP then ran HSE06 on three of the defect's structures and on the perfect cell, with the atoms held. Those are the states that were stable in r²SCAN or might become so, and the hybrid hasn't tested any other charge. The valence-band top is the perfect cell's highest level, moved by r²SCAN's step from its k-point to the true top, and the gap of 3.7 eV is HSE06's by our DFT code. These values leave out spin–orbit coupling, which narrows the ground state's gap by 0.02 eV.", "As the Fermi level rises through the gap, the defect's charge goes from +1 to −1. (+1/−1) lies 1.48 eV above the valence-band top and 2.25 eV below the conduction-band bottom. It takes more than one electron at once (negative U), and there the charge 0 lies 0.13 eV higher.", "Counting from the valence-band top, the study from r²SCAN's energies, in the same gap, has (+1/−1) at 1.46 eV.", "At a charge of −1, it has 5 O at 2.17 to 2.55 Å, where Sb had 5 O at 2.02 to 2.51 Å. At a charge of +1, it has 5 O at 1.98 to 2.17 Å, where Sb had 3 O at 2.02 to 2.08 Å."], "on_the_method": {"known_error": "Twenty donors' levels were 0.13 eV from measured ones on average, but the eight deeper than 0.1 eV were 0.3 off and the worst 1.2."}}, "run_times": {"this_property": ["Our DFT code, r²SCAN single point (24 atoms, 24 k-points): 15 s on 4 vCPUs (AMD EPYC).", "Our DFT code, HSE06 single point (24 atoms, 24 k-points): 84 s on 16 vCPUs (AMD EPYC).", "Our DFT code, HSE06 single point with band energies (24 atoms, 24 k-points, bands at 1 k-point): 95 s on 16 vCPUs (AMD EPYC).", "Our DFT code, r²SCAN single point with band energies (24 atoms, 64 k-points, bands at 4 k-points): 27 s on 4 vCPUs (AMD EPYC).", "Our DFT code, r²SCAN DFPT Γ-point phonons, permittivity and Born charges with their ground state (24 atoms, 24 k-points, further k-points of its own for the field's response): 3.2 min on 16 vCPUs (Intel Xeon).", "Our DFT code, r²SCAN DFPT Γ-point phonons with their ground state (24 atoms, 120 k-points): 7.3 min on 16 vCPUs (Intel Xeon).", "pydefect, finite-size charge corrections, 10 runs: 2 to 3 s each on 4 vCPUs (AMD EPYC), summing to 22 s.", "Its runs, timed or not, include those on the perfect crystal, and the semilocal search for the defect's structures."]}}